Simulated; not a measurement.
{"formula": "YCu3Ga2", "space_group": "P6_3/mmc", "property": "electric field gradients and quadrupole couplings", "method": {"name": "r²SCAN", "program": "dft", "known_error": "In our tests on 74 crystals, 83 quadrupole couplings of various elements lay typically 10% from the measured ones, and within 25% four times in five, though small ones can be far off."}, "notes": ["The gradients are for atoms at rest. Vzz is the tensor's principal value of largest size. A coupling is the size of eQVzz/h, for the isotope's tabulated quadrupole moment Q (Stone, IAEA, INDC(NDS)-0833, 2021). A site's number counts its element's sites in the structure's order."], "caution": "Some of these results are doubtful; see the notes after them.", "values": {"sites": {"Y": {"Vzz_1e21_V_per_m2": -2.79, "asymmetry": 0.0}, "Cu1": {"Vzz_1e21_V_per_m2": 1.56, "asymmetry": 0.0, "Vzz_axis": "along c", "isotope": "63Cu", "quadrupole_coupling_size_MHz": 8.3, "highest_NQR_line_MHz": 4.15}, "Cu2": {"Vzz_1e21_V_per_m2": 0.81, "asymmetry": 0.0, "Vzz_axis": "along c (towards a neighbouring Ga)", "isotope": "63Cu", "quadrupole_coupling_size_MHz": 4.32, "highest_NQR_line_MHz": 2.16}, "Ga": {"Vzz_1e21_V_per_m2": 2.2, "asymmetry": 0.0, "isotope": "69Ga", "quadrupole_coupling_size_MHz": 9.08, "highest_NQR_line_MHz": 4.54}}}, "structure": {"cell": {"a": 4.106, "c": 13.169}, "sites": [["Y", "2b", 0, 0, 0.25], ["Cu", "2a", 0, 0, 0], ["Cu", "4f", "1/3", "2/3", 0.0827], ["Ga", "4f", "1/3", "2/3", 0.6069]], "relaxed_in": "r²SCAN", "starting_structure": "a calculated one from the Alexandria database"}, "ground_state": {"method": "r²SCAN", "program": "dft", "energy_above_hull_meV_per_atom": 51, "magnetic_order": "none"}, "notes_on_the_results": {"notes": ["At Cu1, a coarser mesh of k-points changes the gradient by 11%.", "At Cu2, a coarser mesh of k-points changes the gradient by 9%.", "By Löwdin's projections, Cu1's d orbitals hold 9.72 electrons, and dxy + dx²−y² − (dxz + dyz)/2 − dz² is 0.00, with z along the axis of Vzz; Cu2's d orbitals hold 9.70 electrons, and dxy + dx²−y² − (dxz + dyz)/2 − dz² is −0.01, with z along the axis of Vzz. These counts move charge from anions to cations, so they compare only between sites with like neighbours, and to about 0.03 electron. A positive imbalance makes Vzz more positive, but uneven p orbitals, which aren't counted, often outweigh it.", "At Y and Ga, a coarser mesh of k-points may change the gradient by up to a quarter, or by 0.04 × 10²¹ V/m² where it is small.", "The remaining notes are on the crystal's structure and ground state.", "The crystal lies 51 meV per atom above another structure of this formula, one built by analogy with a form of ErCu₃Ga₂, in space group Cmmm."]}, "run_times": {"this_property": ["r²SCAN single point with electric field gradients (12 atoms, 1,280 k-points): 27 s on 16 vCPUs (Intel Xeon).", "r²SCAN single point with electric field gradients (12 atoms, 576 k-points): 47 s on 4 vCPUs (Intel Xeon).", "r²SCAN single point (12 atoms, 576 k-points): 60 s on 4 vCPUs (Intel Xeon).", "Together these used 14 vCPU-minutes."]}}